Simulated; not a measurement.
{"formula": "BaZn2Sn2", "space_group": "I4/mmm", "property": "orbital make-up of the electronic states", "method": {"name": "r²SCAN, with Löwdin's projections of the states", "program": "our DFT code", "known_error": "In our tests on 61 crystals, our DFT code and VASP agreed within 0.05 eV on a centre and 1 point on a share nine times in ten, but another choice of orbitals often changes a share by 10 to 60% of itself, and typically moves a centre by 0.1 eV, or by 0.3 for an early metal's d and 0.7 for a metal's p."}, "notes": ["Our DFT code projects the states on free atoms' orbitals, made orthogonal by Löwdin's method, and our own script averages over energy, so counts and shares are approximate.", "A shell's centre is the mean energy of the middle 80% of its filled states, over all its element's atoms, and its marks are the means around their 10% and 90% points. Its count includes its share of the bonds, so a formally empty shell has one too.", "In our tests against measurement (in arXiv:1505.05245 and arXiv:2007.11150), r²SCAN put the d states of Zn and Cd 1.6 to 3.2 eV too high.", "Energies are from the Fermi level, and states are counted down to −17 eV. A shell may have gaps between its marks, so its centre is a mean and needn't be a level. Weight in a distant band can pull a mark far out, and the centre too.", "Densities of states are of both spins, and are converged to about 5%, except beside narrow peaks and in dips. Those at the Fermi level are averaged over about 0.1 eV, so beside a steep edge they take in its tail.", "The rest of the states lies in shells that aren't named, such as most elements' outer s, or in no orbital, as between the atoms. Most metals' empty p shells aren't projected on, so their neighbours' counts and shares take in part of that weight.", "The empty d shell of Ba is projected on for the shares, and not for the counts.", "The d shell of Ba is wide enough to take in part of the neighbours' states, so its weight at the Fermi level can be too high.", "These states are calculated without spin–orbit coupling, which would split Ba 5p and Sn 5p."], "caution": "The crystal's structure or ground state is in some doubt; see the notes after the results.", "values": {"filled_shells": {"Ba 5p": {"electrons_per_atom": 6.0, "centre_eV": -13.86, "lower_mark_eV": -14.0, "upper_mark_eV": -13.4}, "Zn 3d": {"electrons_per_atom": 10.0, "centre_eV": -7.55, "lower_mark_eV": -7.9, "upper_mark_eV": -7.2}, "Sn 5s": {"electrons_per_atom": 1.7, "centre_eV": -7.14, "lower_mark_eV": -9.7, "upper_mark_eV": -2.8}, "Sn 5p": {"electrons_per_atom": 3.4, "centre_eV": -2.73, "lower_mark_eV": -7.3, "upper_mark_eV": -0.7}}, "states_at_the_fermi_level_per_eV_per_atom": 0.28, "mean_states_per_eV_per_atom_in_ranges_from_the_fermi_level": {"−1.5 to 0 eV": 0.41, "−0.3 to 0 eV": 0.24, "0 to 0.3 eV": 0.26, "0 to 1.5 eV": 0.31}, "shares_at_the_fermi_level_percent": {"Sn 5p": 54, "Ba 5d": 20, "Sn 5s": 8, "Zn 3d": 1, "the rest": 17}, "states_at_the_fermi_level_per_eV_per_atom_of_its_element": {"Ba 5d": 0.28, "Zn 3d": 0.007, "Sn 5s": 0.058, "Sn 5p": 0.39}}, "structure": {"cell": {"a": 4.694, "c": 11.552}, "sites": [["Ba", "2a", 0, 0, 0], ["Zn", "4e", 0, 0, 0.3924], ["Sn", "4d", 0, 0.5, 0.25]], "relaxed_in": "r²SCAN", "starting_structure": "a calculated one from the Alexandria database"}, "ground_state": {"method": "r²SCAN", "program": "our DFT code", "energy_above_hull_meV_per_atom": 30, "magnetic_order": "none"}, "notes_on_the_results": {"notes": ["Within 1.5 eV of the Fermi level the density of states, per eV and atom and averaged over about 0.1 eV, is highest (0.64) at the upper end of that range. Within 1.5 eV of the Fermi level it is lowest (0.20) at +0.65 eV.", "The remaining notes are on the crystal's structure and ground state.", "The crystal lies 30 meV per atom above another structure of this formula, a measured one (COD 7222661) in space group P4/nmm."]}, "run_times": {"this_property": ["Our DFT code, r²SCAN single point with density of states, 2 runs (5 atoms, 8×8×8 k-mesh, 15×15×15 k-mesh for the density of states): 34 s each on 4 vCPUs (Intel Xeon).", "Of these, the runs added for the analysis of the shells (methods run: r²SCAN) used 2.3 vCPU-minutes.", "Of these, the runs added for the analysis of the Fermi level (methods run: r²SCAN) used 2.3 vCPU-minutes.", "A calculation may also rest on runs that weren't added for it."]}}